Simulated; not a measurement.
{"formula": "Ba2AgZn4Ge3", "space_group": "P-4m2", "property": "relaxed structure and formation energy", "method": {"name": "r²SCAN", "program": "dft", "known_error": "On alloys and other crystals with few anions or none in our tests, it missed measured formation enthalpies by 0.05 eV per atom and volumes by 1.5% on average. Its competing phases and elements may have used any of our builds. Put on one zero, their energies agreed within 0.13 meV per atom in nine of ten, but about one magnetic run in fifty ended in another state."}, "notes": ["A learned potential took the relaxation's first steps, and DFT finished it. No distortion of lower symmetry was looked for, except any that an order of spins or orbitals brings, so the crystal may be unstable against one.", "The hull is built from a list of measured and predicted phases of these elements, in the same method. Most of those were relaxed by a learned potential and then loosely by DFT, which in a few left the potential's cell as it was.", "In our tests the cohesive energies of 22 transition metals missed by 0.4 eV per atom on average, and a compound carries its elements' errors in proportion.", "The states at the Fermi level are averaged over about 0.1 eV.", "A label such as Zn1 counts that element's sites, in the structure's order.", "The formation energy is relative to bcc Ba, fcc Ag, hcp Zn and diamond Ge.", "Our list of phases has no other structure of this formula, so none was compared."], "values": {"formation_energy_eV_per_atom": -0.392, "energy_above_hull_meV_per_atom": 28, "cohesive_energy_eV_per_atom": 2.84, "band_gap_eV": 0.0, "states_at_fermi_level_per_eV_per_atom": 0.33, "unenhanced_sommerfeld_coefficient_mJ_per_K2_per_mol_of_atoms": 0.77, "density_g_per_cm3": 6.56, "volume_Å3_per_atom": 21.8, "magnetic_order": "none", "dimensions_of_bonding": 3, "is_polar": false, "nearest_neighbours_Å": {"Zn–Ge": 2.58, "Ag–Zn": 2.64, "Ba–Ge": 3.43}, "neighbours": {"Ba": "6 Ge (4 at 3.43 and 2 at 3.53 Å), 8 Zn (4 at 3.44 and 4 at 3.49 Å) and 2 Ag at 3.53 Å [1 more Ge at 3.96 Å]", "Ag": "4 Zn at 2.64 Å, 4 Ge at 3.21 Å and 4 Ba at 3.53 Å", "Zn1 and Zn2": "4 Ge at 2.65 Å, 4 Zn at 3.21 Å and 4 Ba at 3.44 Å", "Zn3": "3 Ge (1 at 2.58 and 2 at 2.64 Å), 2 Ag at 2.64 Å and 4 Ba at 3.49 Å", "Ge1": "4 Zn at 2.64 Å, 4 Ag at 3.21 Å and 4 Ba at 3.53 Å [distorted cuboctahedron]", "Ge2": "5 Zn (1 at 2.58 and 4 at 2.65 Å) and 4 Ba at 3.43 Å [1 more Ba at 3.96 Å]"}, "lowest_mixture_of_other_formulas": [{"formula": "Ba2AgGe3", "space_group": "Fddd", "share_of_atoms": 0.347, "formation_energy_eV_per_atom": -0.621, "structure_is_by_analogy": true}, {"formula": "BaZn2Ge2", "space_group": "I4/mmm", "share_of_atoms": 0.316, "formation_energy_eV_per_atom": -0.446, "structure_is_from": "the Materials Project"}, {"formula": "BaZn13", "space_group": "Fm-3c", "share_of_atoms": 0.295, "formation_energy_eV_per_atom": -0.216, "structure_is_from": "the Materials Project"}, {"formula": "Ag", "share_of_atoms": 0.042}], "energy_above_that_mixture_meV_per_atom": 28}, "structure": {"cell": {"a": 4.541, "c": 10.572}, "sites": [["Ba", "2g", 0, 0.5, 0.2554], ["Ag", "1a", 0, 0, 0], ["Zn", "1c", 0.5, 0.5, 0.5], ["Zn", "1d", 0, 0, 0.5], ["Zn", "2g", 0, 0.5, 0.8734], ["Ge", "1b", 0.5, 0.5, 0], ["Ge", "2g", 0, 0.5, 0.6296]], "relaxed_in": "r²SCAN", "before_relaxation": {"source": "a calculated one from the Alexandria database", "space_group": "P-4m2", "cell": {"a": 4.568, "c": 10.777}, "sites": [["Ba", "2g", 0, 0.5, 0.2548], ["Ag", "1a", 0, 0, 0], ["Zn", "1c", 0.5, 0.5, 0.5], ["Zn", "1d", 0, 0, 0.5], ["Zn", "2g", 0, 0.5, 0.8712], ["Ge", "1b", 0.5, 0.5, 0], ["Ge", "2g", 0, 0.5, 0.6294]]}}, "notes_on_the_results": {"notes": ["No lower state came from starting with parallel or opposed spins."]}, "run_times": {"relaxation_and_ground_state": ["The learned potential PET-MAD, first guess at the structure, which DFT may not use (10 atoms): 12 s on 4 vCPUs (AMD EPYC).", "r²SCAN single point, 10 runs: from 14 s (10 atoms, 144 k-points, light settings) to 82 s (20 atoms, 72 k-points, spin-polarised, light settings) on 4 vCPUs (AMD EPYC), summing to 6.3 min.", "r²SCAN single point (20 atoms, 72 k-points, spin-polarised, light settings): 24 s on 16 vCPUs (AMD EPYC).", "r²SCAN relaxation (10 atoms, 192 k-points, 5 steps): 13 s on 16 vCPUs (AMD EPYC).", "r²SCAN single point with band energies (10 atoms, 196 k-points, bands at 121 k-points): 14 s on 16 vCPUs (AMD EPYC).", "Together these used 40 vCPU-minutes."]}}